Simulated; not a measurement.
{"formula": "CuH", "space_group": "P6_3mc", "property": "the elastic constants, and the bulk, shear and Young's moduli, in a hybrid", "method": {"name": "small strains in a hybrid, starting from the crystal as relaxed in r²SCAN0", "program": "dft", "run_in": "r²SCAN0", "as_run": ["The DFT code strained the relaxed crystal in r²SCAN0. Its stresses are corrected for a coarse k-mesh by runs of r²SCAN."], "in_general": "The crystal is strained slightly along each independent direction, in the hybrid that relaxed it and its own magnetic order. Each cell's atoms are relaxed on a coarse k-mesh, and r²SCAN's change of stress on a fine one corrects for that, except in a magnetic or correlated insulator, or where a strain nearly closes r²SCAN's gap. The moduli are Hill's means at 0 K. The DFT code relaxes the crystal and each strained cell's atoms, and gives the stresses. Our own scripts combine them and fit the constants."}, "notes": ["The DFT code strained the relaxed crystal in r²SCAN0. Its stresses are corrected for a coarse k-mesh by runs of r²SCAN."], "values": {"bulk_modulus_in_GPa": 108, "shear_modulus_in_GPa": 40, "Young's_modulus_in_GPa": 107}, "structure": {"cell": {"a": 2.848, "c": 4.547}, "sites": [["Cu", "2b", "1/3", "2/3", 0], ["H", "2b", "1/3", "2/3", 0.3821]], "relaxed_in": "r²SCAN0", "starting_structure": "a measured one from the Crystallography Open Database"}, "notes_on_the_results": {"notes": ["Elastic constants in GPa (atoms relaxed under strains of about 1%, x along a and y in the plane of a and b): C₁₁ = 161, C₁₂ = 83.7, C₁₃ = 80.8, C₃₃ = 161, C₄₄ = 41.3.", "A polycrystal, by Hill's mean: bulk modulus 108 GPa, shear modulus 40.1 GPa, Young's modulus 107 GPa, Poisson's ratio 0.33.", "Held at the hybrid's lattice and not its own, and with its atoms relaxed, r²SCAN gives a bulk modulus of 111 GPa and a shear modulus of 35.7 GPa."]}, "run_times": {"this_calculation": ["r²SCAN relaxation in a fixed cell for the elastic constants, 3 runs (4 atoms, 2,025 k-points, 3 steps): 8 to 9 s each on 4 vCPUs (AMD EPYC), summing to 26 s.", "r²SCAN relaxation in a fixed cell for the elastic constants, 2 runs (4 atoms, 2,025 k-points, 3 steps): 7 s each on 16 vCPUs (AMD EPYC).", "r²SCAN0 relaxation in a fixed cell for the elastic constants, 4 runs (4 atoms, 320 k-points): from 7 s (1 step) to 10 s (3 steps) on 16 vCPUs, summing to 36 s.", "r²SCAN single point for the elastic constants, 8 runs (4 atoms): from 3 s (320 k-points) to 9 s (2,025 k-points) on 4 vCPUs (AMD EPYC), summing to 42 s.", "Together these used 18 vCPU-minutes."]}}